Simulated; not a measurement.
{"material": "amorphous SiO₂/largely crystalline HfO₂ with an oxide layer of Dy, at 3.6×10¹⁴ cations/cm²", "family": "thinner and thicker dipole layers between amorphous silica and largely crystalline hafnia", "design": {"dopant": "Dy", "codopant": null, "share": 50, "cations": 4}, "added_cations_1e14_per_cm2": {"Dy": 3.63}, "method": "Learned potentials made this structure. NEP89 quenched the two films, and PET-MAD relaxed them, and then, with every mass set to 25 u, melted the middle of the stack at 5000 K, held it at 3200 K for 4.5 ps, cooled it to 1400 K in 9 ps and then to 100 K, and relaxed it. r²SCAN in our DFT code at 500 eV (PAW, Γ point, dipole correction) then relaxed it for up to 12 steps, towards 0.12 eV/Å. Atoms tagged 0 stayed where the potentials put them, and those tagged 2 moved as one body. The undoped stacks' and crystalline oxides' values were calculated beforehand in our DFT code, with the same PAW files. A threshold shift is the vacuum step of a blank, which is the same stack with a layer of HfO₂, less this stack's. The learned potential is poor for open 4f shells, so it melted Y in place of Dy, and only the DFT relaxation tells the two apart. There Dy is trivalent, with its 4f electrons held in the core, so their levels are left out of the gap. The blank's layer has as many cations as this one. What HSE06 adds to the blank is taken from a blank with eight. No cell was tested for whether bonds still join the silica to the hafnia.", "check_against_measurements": "At this dose the method failed its check. With La, Al and Y, mean shifts from the blank were 0.165 V off, where predicting no shift gives 0.166, though the three came out in the measured order. From the stack with no layer, which wasn't the check's zero, they were 0.05 V off. The measured values were interpolated or scaled from other doses, and the other elements and quantities are unchecked at this one. Measured with Dy alone, in other stacks: about −0.25 V from a 1 nm cap, of which an unknown share reached the interface (Van Elshocht et al., Journal of Vacuum Science and Technology B 27, 209, 2009).", "limits": "There is no silicon channel, gate metal or fixed charge, and the layer was put at the interface by hand. The potentials have no explicit long-range electrostatics. PET-MAD's energies favour large dipoles more than r²SCAN's do, so it probably exaggerates differences between layers. The slab's free faces can set its gap. The melt's height is fixed by an assumed volume for each oxide, which the added thickness mostly repeats.", "note": "This is one small glass. Its step scatters from glass to glass by 0.6 to 1.2 V, depending on the layer, so only the mean of many is a prediction. A state's shares are as our DFT code divides it among the atoms, and another division would give other shares.", "caution": "Some of these results are doubtful; see the notes after them.", "zero_of_the_shifts": "The blank only adds HfO₂ to HfO₂, which should shift nothing, yet its vacuum step lies 0.21 ± 0.05 V from that of the stack with no layer, for an unknown cause. So the zero of these shifts is unsure by about that much, and those from the blank were mostly more negative than the measured ones. This layer's mean shift is negative from the blank and positive from the stack with no layer, so the calculation doesn't show which way it moves a threshold.", "threshold_shift_of_all_cells_V": {"mean": -0.096, "standard_error": 0.072, "cells": 127, "mean_from_the_stack_with_no_layer": 0.116}, "r2SCAN": {"vacuum_step_hafnia_less_silica_eV": -1.794, "slab_gap_eV": 3.583, "highest_filled_state_shares": {"O": 0.96, "Si": 0.04, "Hf": 0.0, "Dy": 0.01}, "lowest_empty_state_shares": {"O": 0.44, "Si": 0.01, "Hf": 0.53, "Dy": 0.02}, "threshold_shift_V": 0.413, "largest_force_left_eV_per_angstrom": 0.107, "dopants": {"Dy": {"effective_coordination_number": 4.54, "oxygen_bond_angstrom": 2.218, "share_of_its_oxygens_on_Si": 0.67, "share_of_its_oxygens_on_Hf": 0.47}}, "Si_O_Si_bridges": 41, "oxygens_on_one_Si": 14, "O_O_bonds": 0}, "structure_from_the_learned_potentials": {"cell_angstrom": [10.5, 10.5, 28.0], "elements": "O O Si O O O O O O O Si O O O Si Si O O Si Si O O Si Si O O Si O Si Si O Si Si Si Si Si O Si Si O Si O Si O O O O O Si O O O O O O Si O O O O O O O Si O O Si O O O O O Hf O O Hf O O O O O Hf Hf Hf O Hf O O O O Hf O O O Hf O O Hf Hf O O O O O O O Hf O O O Hf Hf Hf O O O O O O O O Hf O O O Hf Hf Hf O Hf O Hf O O Hf O O O O Hf Hf Hf O O O O Dy O O Dy Dy O Dy O", "tags": "0101110100101101000010010111110001110000000001010000111101111101111110002112122122111122222122111122112112122111211221212211211212222112112212211111111111", "positions_angstrom": [[8.918, 8.432, 8.36], [1.828, 8.324, 12.132], [9.775, 1.052, 7.126], [6.699, 9.318, 9.621], [1.373, 5.915, 11.403], [4.136, 10.054, 9.646], [4.837, 8.443, 7.958], [0.03, 1.674, 11.181], [6.283, 1.078, 8.574], [0.777, 1.049, 6.539], [8.84, 9.773, 12.442], [5.702, 6.305, 5.53], [8.95, 9.448, 10.861], [5.228, 6.54, 9.979], [7.134, 6.383, 6.402], [3.552, 8.789, 15.931], [3.78, 4.45, 5.275], [2.109, 9.531, 5.414], [1.842, 8.138, 6.255], [5.511, 2.351, 7.928], [6.076, 2.484, 13.084], [2.535, 3.349, 7.228], [4.111, 5.93, 5.925], [8.481, 3.961, 10.522], [6.579, 3.515, 7.705], [3.869, 7.712, 17.26], [0.62, 1.024, 9.866], [3.881, 3.983, 14.217], [1.673, 6.832, 12.67], [8.134, 8.596, 9.759], [4.159, 5.885, 7.549], [8.142, 3.76, 7.427], [2.794, 3.078, 8.798], [6.975, 1.681, 11.997], [1.145, 4.345, 11.103], [3.528, 5.532, 14.54], [8.94, 2.442, 6.827], [2.239, 0.499, 6.112], [9.228, 8.556, 6.769], [8.087, 7.658, 6.0], [5.133, 6.892, 8.392], [8.111, 5.044, 6.402], [3.501, 2.99, 5.964], [4.367, 2.756, 8.997], [4.866, 2.257, 6.454], [2.338, 0.407, 12.492], [2.849, 6.98, 5.606], [7.23, 4.867, 11.028], [3.508, 9.333, 8.287], [3.264, 0.193, 7.393], [6.653, 6.576, 7.944], [2.259, 8.384, 7.824], [7.822, 7.182, 10.432], [2.232, 5.361, 15.556], [7.88, 2.518, 10.962], [1.335, 9.818, 11.906], [0.204, 7.961, 6.312], [2.054, 4.195, 9.725], [5.84, 0.8, 11.188], [6.074, 6.7, 12.46], [8.112, 0.73, 12.695], [1.84, 2.053, 14.562], [8.663, 4.085, 8.938], [5.703, 0.059, 9.737], [1.107, 10.007, 10.302], [9.973, 4.248, 11.131], [6.549, 6.341, 10.982], [1.948, 1.748, 9.253], [3.141, 6.437, 13.289], [9.102, 10.183, 6.517], [2.8, 1.732, 5.181], [9.939, 0.973, 8.746], [10.422, 7.995, 22.392], [3.17, 2.092, 17.767], [8.588, 0.054, 19.206], [6.922, 2.747, 22.394], [0.88, 3.161, 17.061], [1.675, 4.04, 22.766], [3.422, 1.272, 21.005], [5.113, 10.138, 19.032], [10.421, 9.247, 20.808], [3.422, 2.746, 22.392], [5.059, 1.173, 17.348], [10.39, 9.48, 18.603], [6.698, 2.494, 16.858], [8.493, 6.56, 17.458], [8.672, 1.602, 22.819], [3.422, 6.523, 21.007], [6.923, 6.522, 21.006], [8.671, 9.29, 22.766], [8.673, 5.41, 21.294], [8.824, 8.086, 18.686], [10.423, 6.524, 21.003], [1.671, 1.6, 22.817], [8.621, 1.335, 16.746], [8.862, 2.756, 18.252], [6.906, 0.023, 17.049], [2.555, 3.104, 16.017], [3.422, 7.996, 22.394], [5.172, 1.6, 22.818], [1.648, 10.49, 19.205], [10.014, 10.45, 16.957], [10.422, 1.273, 21.006], [2.094, 8.339, 15.434], [9.004, 2.078, 15.022], [5.173, 6.85, 22.818], [5.166, 6.159, 17.287], [6.921, 9.246, 20.81], [10.421, 3.997, 20.812], [4.732, 8.902, 14.889], [7.066, 9.315, 18.646], [0.02, 4.14, 18.504], [6.924, 7.995, 22.393], [10.366, 5.682, 17.252], [6.984, 5.083, 16.985], [5.168, 4.041, 22.767], [8.669, 4.042, 22.768], [4.139, 4.373, 16.983], [6.922, 1.273, 21.007], [5.381, 2.54, 18.965], [8.675, 6.85, 22.819], [5.172, 0.16, 21.293], [4.994, 6.052, 15.184], [3.511, 10.115, 16.922], [3.422, 3.996, 20.808], [3.638, 3.696, 18.825], [7.081, 3.695, 18.586], [1.671, 0.16, 21.291], [5.181, 5.258, 19.133], [5.172, 5.41, 21.294], [5.172, 9.29, 22.767], [8.671, 0.161, 21.293], [6.922, 3.995, 20.81], [1.366, 8.159, 18.158], [3.036, 9.158, 18.691], [1.67, 9.291, 22.764], [1.835, 4.782, 19.163], [8.595, 5.17, 19.125], [3.422, 9.245, 20.809], [10.422, 2.746, 22.394], [0.702, 6.93, 15.732], [1.671, 5.41, 21.294], [1.671, 6.85, 22.819], [9.217, 7.4, 15.84], [4.493, 1.902, 15.517], [8.062, 8.745, 13.343], [5.95, 3.46, 15.044], [0.536, 6.66, 13.805], [10.431, 10.036, 12.855], [6.412, 7.788, 14.181], [0.044, 1.882, 13.302], [6.603, 7.619, 17.486], [3.452, 2.093, 13.019], [1.746, 3.393, 12.27]]}, "structure_after_r2SCAN": {"cell_angstrom": [10.5, 10.5, 28.0], "elements": "O O Si O O O O O O O Si O O O Si Si O O Si Si O O Si Si O O Si O Si Si O Si Si Si Si Si O Si Si O Si O Si O O O O O Si O O O O O O Si O O O O O O O Si O O Si O O O O O Hf O O Hf O O O O O Hf Hf Hf O Hf O O O O Hf O O O Hf O O Hf Hf O O O O O O O Hf O O O Hf Hf Hf O O O O O O O O Hf O O O Hf Hf Hf O Hf O Hf O O Hf O O O O Hf Hf Hf O O O O Dy O O Dy Dy O Dy O", "tags": "0101110100101101000010010111110001110000000001010000111101111101111110002112122122111122222122111122112112122111211221212211211212222112112212211111111111", "positions_angstrom": [[8.918, 8.432, 8.36], [2.139, 8.408, 12.107], [9.775, 1.052, 7.126], [6.738, 9.344, 9.694], [1.499, 5.992, 11.431], [4.155, 10.057, 9.649], [4.837, 8.443, 7.958], [0.1, 1.724, 11.169], [6.283, 1.078, 8.574], [0.777, 1.049, 6.539], [9.058, 9.785, 12.378], [5.702, 6.305, 5.53], [9.086, 9.475, 10.794], [5.272, 6.545, 9.985], [7.134, 6.383, 6.402], [4.081, 8.857, 15.87], [3.78, 4.45, 5.275], [2.109, 9.531, 5.414], [1.842, 8.138, 6.255], [5.511, 2.351, 7.928], [6.254, 2.499, 13.072], [2.535, 3.349, 7.228], [4.111, 5.93, 5.925], [8.559, 3.985, 10.528], [6.579, 3.515, 7.705], [4.364, 7.764, 17.196], [0.637, 1.042, 9.851], [4.21, 4.032, 14.159], [1.962, 6.908, 12.663], [8.182, 8.621, 9.769], [4.159, 5.885, 7.549], [8.142, 3.76, 7.427], [2.794, 3.078, 8.798], [7.1, 1.661, 11.975], [1.236, 4.432, 11.098], [3.888, 5.598, 14.469], [8.94, 2.442, 6.827], [2.239, 0.499, 6.112], [9.228, 8.556, 6.769], [8.087, 7.658, 6.0], [5.133, 6.892, 8.392], [8.111, 5.044, 6.402], [3.501, 2.99, 5.964], [4.367, 2.756, 8.997], [4.866, 2.257, 6.454], [2.47, 0.558, 12.393], [2.849, 6.98, 5.606], [7.299, 4.882, 11.039], [3.508, 9.333, 8.287], [3.264, 0.193, 7.393], [6.653, 6.576, 7.944], [2.259, 8.384, 7.824], [7.888, 7.195, 10.414], [2.672, 5.46, 15.568], [7.992, 2.528, 10.963], [1.548, 9.866, 11.847], [0.204, 7.961, 6.312], [2.102, 4.236, 9.706], [5.868, 0.871, 11.182], [6.202, 6.75, 12.452], [8.161, 0.632, 12.654], [2.304, 2.1, 14.498], [8.663, 4.085, 8.938], [5.719, 0.07, 9.752], [1.216, 10.043, 10.264], [10.066, 4.329, 11.093], [6.616, 6.361, 10.964], [1.952, 1.765, 9.224], [3.448, 6.431, 13.185], [9.102, 10.183, 6.517], [2.8, 1.732, 5.181], [9.939, 0.973, 8.746], [10.921, 7.993, 22.333], [3.623, 2.131, 17.762], [9.081, 0.1, 19.153], [7.42, 2.745, 22.335], [1.331, 3.188, 17.016], [2.174, 4.038, 22.707], [3.921, 1.27, 20.946], [5.59, 10.175, 18.995], [10.919, 9.244, 20.749], [3.921, 2.744, 22.333], [5.539, 1.231, 17.317], [10.862, 9.548, 18.51], [7.159, 2.56, 16.786], [8.971, 6.629, 17.421], [9.171, 1.599, 22.76], [3.921, 6.521, 20.948], [7.422, 6.52, 20.947], [9.169, 9.288, 22.707], [9.171, 5.408, 21.235], [9.316, 8.144, 18.655], [10.922, 6.522, 20.944], [2.17, 1.597, 22.758], [9.071, 1.4, 16.667], [9.327, 2.822, 18.166], [7.382, 0.083, 17.016], [3.011, 3.124, 15.966], [3.921, 7.994, 22.334], [5.67, 1.598, 22.759], [2.136, 10.486, 19.145], [10.473, 10.521, 16.879], [10.92, 1.271, 20.947], [2.663, 8.407, 15.304], [9.413, 2.099, 14.923], [5.671, 6.848, 22.759], [5.642, 6.19, 17.218], [7.42, 9.243, 20.751], [10.92, 3.995, 20.753], [5.3, 9.003, 14.881], [7.549, 9.359, 18.595], [0.5, 4.19, 18.439], [7.422, 7.993, 22.334], [10.841, 5.743, 17.225], [7.453, 5.159, 16.878], [5.666, 4.038, 22.708], [9.167, 4.04, 22.709], [4.63, 4.39, 16.909], [7.421, 1.271, 20.948], [5.87, 2.585, 18.913], [9.173, 6.847, 22.76], [5.671, 0.157, 21.234], [5.371, 6.078, 15.113], [4.013, 10.169, 16.88], [3.92, 3.994, 20.749], [4.119, 3.737, 18.762], [7.552, 3.756, 18.502], [2.169, 0.158, 21.232], [5.676, 5.292, 19.062], [5.67, 5.408, 21.235], [5.67, 9.288, 22.708], [9.169, 0.159, 21.234], [7.42, 3.993, 20.751], [1.819, 8.232, 17.929], [3.527, 9.187, 18.613], [2.169, 9.288, 22.705], [2.327, 4.825, 19.107], [9.063, 5.207, 19.072], [3.921, 9.242, 20.75], [10.921, 2.744, 22.335], [1.211, 7.075, 15.805], [2.17, 5.408, 21.235], [2.169, 6.848, 22.76], [9.729, 7.559, 15.895], [4.905, 1.978, 15.542], [8.47, 8.646, 13.281], [6.287, 3.534, 15.007], [0.923, 6.785, 13.884], [10.645, 10.085, 12.777], [6.833, 7.745, 14.141], [0.462, 1.88, 13.284], [7.066, 7.657, 17.506], [3.737, 2.221, 12.842], [1.894, 3.464, 12.237]]}, "notes_on_the_results": {"known_limit": "Where our DFT code holds a lanthanide's 4f shell in the core, it uses pslibrary's PAW files with an added f projector. That projector was set by agreement with VASP, so a repeat in VASP isn't wholly independent. "}, "run_times": ["melt and quench of 2 cells with the learned potential PET-MAD, 64 runs (154 atoms): 2,453 to 8,651 s each on 4 vCPUs (AMD EPYC, Intel Xeon).", "r²SCAN relaxation in our DFT code, 128 runs (154 atoms): 119 to 1,497 s each on 16 vCPUs (AMD EPYC, Intel Xeon).", "HSE06 single point in our DFT code, 4 runs (154 atoms): 420 to 805 s each on 16 vCPUs (AMD EPYC, Intel Xeon)."]}